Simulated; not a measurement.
{"material": "amorphous Be₀.₈Ca₀.₂O₁ on 4H-SiC", "family": "amorphous insulators on GaN and silicon carbide", "design": {"channel": "4H-SiC", "host": "Be", "guest": "Ca", "share": 0.2, "nitrogen": 0}, "what": "one periodic stack of amorphous Be₀.₈Ca₀.₂O₁ and 4H-SiC(0001), with two interfaces", "formula": "Be52Ca13C120H24O77Si120", "method": "Quenched from the melt with the learned potential PET-MAD, and partly relaxed in r²SCAN with the channel's inner planes held. The barriers use this stack's line-up, HSE06 edges for the channel, and dielectric-dependent PBE0 edges for the vibrating glass. The channel is two mirrored halves, whose backs are capped with hydrogen and face each other across a gap.", "check_against_measurements": {"summary": "Barriers for holes were compared with 18 photoemission values from three groups, mostly of simple oxides on GaN. A change of insulator within one group's values was 0.63 eV off, against 1.03 eV for predicting no change, but among the metal oxides alone it was hardly better than predicting no change. Barriers for electrons failed the same check (1.6 eV off, no better than no change), and oxynitrides, the interface's own dipole and the other properties are unchecked.", "properties": {"barrier for holes": {"bar": "missed, with an error in a change of 0.63 eV, where 0.5 was allowed and predicting no change gives 1.03", "least_change_taken_as_resolved": "0.65 eV"}}, "failed": {"barrier for electrons": "an error in a change of 1.63 eV, against a bar of 0.50 and 1.60 for predicting no change"}}, "known_limit": "Against 12 measured cases on GaN and SiC, ten of this method's conduction edges were within about 0.8 eV, as often high as low. MgO's was about 3 eV too low, and that of an oxide of Al and Ti 1.5 eV too high. So a change in the barrier for electrons between insulators was no better than predicting none.", "caveats": ["By our own rule, a cell is partly crystallised if its cations' strongest Bragg peak is over half a perfect crystal's. Glassy ones have 0.15 to 0.4 of it, and some lie between.", "The hybrid's gaps of these glasses can miss those of real films by about 2 eV either way. Silica's is 9.9 eV against a measured 8.9 (Afanas'ev and Stesmans, 2000), and MgO's barriers on GaN are 2.3 eV for holes and 0.1 for electrons, against a measured 1.2 and 2.8 (Supardan and colleagues, 2019)."], "quench_ps": 14.7, "partly_crystallised": false, "strongest_bragg_peak_of_the_cations": 0.145, "barriers_ev": {"electrons": 0.674, "holes": 3.319}, "r2scan_gap_at_one_k_point_ev": 2.429, "largest_force_left_ev_angstrom": 0.052, "structure_from_learned_potential": {"lattice_angstrom": [[9.228, 5.328, 0.0], [-9.228, 5.328, 0.0], [0.0, 0.0, 44.317]], "sites_fractional": [["Si", 0.0029, 0.5054, 0.6184], ["Si", 0.1654, 0.8403, 0.6146], ["Si", 0.0005, 0.0038, 0.6183], ["Si", 0.1704, 0.3444, 0.6207], ["Si", 0.3325, 0.6735, 0.6182], ["Si", 0.3362, 0.1733, 0.6187], ["Si", 0.5082, 0.5146, 0.6203], ["Si", 0.6734, 0.8426, 0.6171], ["Si", 0.5017, 0.0082, 0.6176], ["Si", 0.6672, 0.335, 0.6203], ["Si", 0.8347, 0.6749, 0.6167], ["Si", 0.8369, 0.1686, 0.6182], ["C", 0.167, 0.6715, 0.6031], ["C", 0.3354, 0.0072, 0.6029], ["C", 0.168, 0.1735, 0.6063], ["C", 0.3374, 0.507, 0.6053], ["C", 0.5023, 0.8392, 0.6052], ["C", 0.5037, 0.342, 0.6057], ["C", 0.6694, 0.6739, 0.6031], ["C", 0.8378, 0.0056, 0.6029], ["C", 0.671, 0.1724, 0.6043], ["C", 0.8338, 0.504, 0.6059], ["C", 0.9983, 0.8392, 0.6022], ["C", 0.0027, 0.3382, 0.6048], ["Si", 0.1666, 0.6668, 0.5611], ["Si", 0.334, 0.0017, 0.561], ["Si", 0.1669, 0.1682, 0.5623], ["Si", 0.3341, 0.5009, 0.5622], ["Si", 0.5001, 0.8341, 0.5618], ["Si", 0.5009, 0.3352, 0.5624], ["Si", 0.6667, 0.6674, 0.5611], ["Si", 0.8343, 0.0008, 0.561], ["Si", 0.6675, 0.1679, 0.5618], ["Si", 0.8331, 0.4999, 0.5621], ["Si", 0.999, 0.8345, 0.5605], ["Si", 0.0007, 0.3339, 0.562], ["C", 0.1667, 0.5, 0.5475], ["C", 0.3333, 0.8333, 0.5475], ["C", 0.1667, 1.0, 0.5475], ["C", 0.3333, 0.3333, 0.5475], ["C", 0.5, 0.6667, 0.5475], ["C", 0.5, 0.1667, 0.5475], ["C", 0.6667, 0.5, 0.5475], ["C", 0.8333, 0.8333, 0.5475], ["C", 0.6667, 1.0, 0.5475], ["C", 0.8333, 0.3333, 0.5475], ["C", 0.0, 0.6667, 0.5475], ["C", 0.0, 0.1667, 0.5475], ["Si", 0.1667, 0.5, 0.5047], ["Si", 0.3333, 0.8333, 0.5047], ["Si", 0.1667, 1.0, 0.5047], ["Si", 0.3333, 0.3333, 0.5047], ["Si", 0.5, 0.6667, 0.5047], ["Si", 0.5, 0.1667, 0.5047], ["Si", 0.6667, 0.5, 0.5047], ["Si", 0.8333, 0.8333, 0.5047], ["Si", 0.6667, 1.0, 0.5047], ["Si", 0.8333, 0.3333, 0.5047], ["Si", 0.0, 0.6667, 0.5047], ["Si", 0.0, 0.1667, 0.5047], ["C", 0.1667, 0.6667, 0.4905], ["C", 0.3333, 0.0, 0.4905], ["C", 0.1667, 0.1667, 0.4905], ["C", 0.3333, 0.5, 0.4905], ["C", 0.5, 0.8333, 0.4905], ["C", 0.5, 0.3333, 0.4905], ["C", 0.6667, 0.6667, 0.4905], ["C", 0.8333, 0.0, 0.4905], ["C", 0.6667, 0.1667, 0.4905], ["C", 0.8333, 0.5, 0.4905], ["C", 0.0, 0.8333, 0.4905], ["C", 0.0, 0.3333, 0.4905], ["Si", 0.1667, 0.6667, 0.4479], ["Si", 0.3333, 0.0, 0.4479], ["Si", 0.1667, 0.1667, 0.4479], ["Si", 0.3333, 0.5, 0.4479], ["Si", 0.5, 0.8333, 0.4479], ["Si", 0.5, 0.3333, 0.4479], ["Si", 0.6667, 0.6667, 0.4479], ["Si", 0.8333, 0.0, 0.4479], ["Si", 0.6667, 0.1667, 0.4479], ["Si", 0.8333, 0.5, 0.4479], ["Si", 0.0, 0.8333, 0.4479], ["Si", 0.0, 0.3333, 0.4479], ["C", 1.0, 0.5, 0.4338], ["C", 0.1667, 0.8333, 0.4338], ["C", 0.0, 0.0, 0.4338], ["C", 0.1667, 0.3333, 0.4338], ["C", 0.3333, 0.6667, 0.4338], ["C", 0.3333, 0.1667, 0.4338], ["C", 0.5, 0.5, 0.4338], ["C", 0.6667, 0.8333, 0.4338], ["C", 0.5, 1.0, 0.4338], ["C", 0.6667, 0.3333, 0.4338], ["C", 0.8333, 0.6667, 0.4338], ["C", 0.8333, 0.1667, 0.4338], ["Si", 1.0, 0.5, 0.3911], ["Si", 0.1667, 0.8333, 0.3911], ["Si", 0.0, 0.0, 0.3911], ["Si", 0.1667, 0.3333, 0.3911], ["Si", 0.3333, 0.6667, 0.3911], ["Si", 0.3333, 0.1667, 0.3911], ["Si", 0.5, 0.5, 0.3911], ["Si", 0.6667, 0.8333, 0.3911], ["Si", 0.5, 1.0, 0.3911], ["Si", 0.6667, 0.3333, 0.3911], ["Si", 0.8333, 0.6667, 0.3911], ["Si", 0.8333, 0.1667, 0.3911], ["C", 0.1667, 0.6667, 0.3769], ["C", 0.3333, 0.0, 0.3769], ["C", 0.1667, 0.1667, 0.3769], ["C", 0.3333, 0.5, 0.3769], ["C", 0.5, 0.8333, 0.3769], ["C", 0.5, 0.3333, 0.3769], ["C", 0.6667, 0.6667, 0.3769], ["C", 0.8333, 0.0, 0.3769], ["C", 0.6667, 0.1667, 0.3769], ["C", 0.8333, 0.5, 0.3769], ["C", 0.0, 0.8333, 0.3769], ["C", 0.0, 0.3333, 0.3769], ["H", 0.1667, 0.6667, 0.3527], ["H", 0.3333, 0.0, 0.3527], ["H", 0.1667, 0.1667, 0.3527], ["H", 0.3333, 0.5, 0.3527], ["H", 0.5, 0.8333, 0.3527], ["H", 0.5, 0.3333, 0.3527], ["H", 0.6667, 0.6667, 0.3527], ["H", 0.8333, 0.0, 0.3527], ["H", 0.6667, 0.1667, 0.3527], ["H", 0.8333, 0.5, 0.3527], ["H", 0.0, 0.8333, 0.3527], ["H", 0.0, 0.3333, 0.3527], ["Si", 0.0033, 0.5041, 0.9987], ["Si", 0.1709, 0.8333, 0.9987], ["Si", 0.9991, 0.0012, 0.0006], ["Si", 0.1685, 0.3346, 0.0016], ["Si", 0.3307, 0.6606, 0.0004], ["Si", 0.3307, 0.1647, 0.9976], ["Si", 0.503, 0.5023, 0.9993], ["Si", 0.6664, 0.8314, 0.0005], ["Si", 0.5031, 0.0037, 0.9993], ["Si", 0.672, 0.3308, 0.9988], ["Si", 0.8397, 0.6749, 0.9992], ["Si", 0.8305, 0.1629, 0.9998], ["C", 0.1681, 0.6675, 0.0146], ["C", 0.3345, 0.0005, 0.0133], ["C", 0.166, 0.1659, 0.0142], ["C", 0.3365, 0.4998, 0.0153], ["C", 0.499, 0.8322, 0.0129], ["C", 0.5017, 0.3325, 0.0119], ["C", 0.6702, 0.6678, 0.0142], ["C", 0.8326, 0.9988, 0.0146], ["C", 0.6684, 0.1663, 0.0151], ["C", 0.8353, 0.5038, 0.0127], ["C", 0.0057, 0.8374, 0.0138], ["C", 0.9978, 0.3333, 0.0132], ["Si", 0.1669, 0.6669, 0.0568], ["Si", 0.3334, 0.0002, 0.0561], ["Si", 0.1667, 0.1663, 0.0567], ["Si", 0.3342, 0.5003, 0.0572], ["Si", 0.4997, 0.8334, 0.0563], ["Si", 0.5001, 0.3329, 0.0556], ["Si", 0.6674, 0.6666, 0.0567], ["Si", 0.8331, 0.9998, 0.057], ["Si", 0.6669, 0.1668, 0.0569], ["Si", 0.8337, 0.5008, 0.0561], ["Si", 0.0014, 0.8341, 0.0566], ["Si", 0.9989, 0.3333, 0.0563], ["C", 0.1667, 0.5, 0.0709], ["C", 0.3333, 0.8333, 0.0709], ["C", 0.1667, 1.0, 0.0709], ["C", 0.3333, 0.3333, 0.0709], ["C", 0.5, 0.6667, 0.0709], ["C", 0.5, 0.1667, 0.0709], ["C", 0.6667, 0.5, 0.0709], ["C", 0.8333, 0.8333, 0.0709], ["C", 0.6667, 1.0, 0.0709], ["C", 0.8333, 0.3333, 0.0709], ["C", 0.0, 0.6667, 0.0709], ["C", 0.0, 0.1667, 0.0709], ["Si", 0.1667, 0.5, 0.1136], ["Si", 0.3333, 0.8333, 0.1136], ["Si", 0.1667, 1.0, 0.1136], ["Si", 0.3333, 0.3333, 0.1136], ["Si", 0.5, 0.6667, 0.1136], ["Si", 0.5, 0.1667, 0.1136], ["Si", 0.6667, 0.5, 0.1136], ["Si", 0.8333, 0.8333, 0.1136], ["Si", 0.6667, 1.0, 0.1136], ["Si", 0.8333, 0.3333, 0.1136], ["Si", 0.0, 0.6667, 0.1136], ["Si", 0.0, 0.1667, 0.1136], ["C", 0.1667, 0.6667, 0.1279], ["C", 0.3333, 0.0, 0.1279], ["C", 0.1667, 0.1667, 0.1279], ["C", 0.3333, 0.5, 0.1279], ["C", 0.5, 0.8333, 0.1279], ["C", 0.5, 0.3333, 0.1279], ["C", 0.6667, 0.6667, 0.1279], ["C", 0.8333, 0.0, 0.1279], ["C", 0.6667, 0.1667, 0.1279], ["C", 0.8333, 0.5, 0.1279], ["C", 0.0, 0.8333, 0.1279], ["C", 0.0, 0.3333, 0.1279], ["Si", 0.1667, 0.6667, 0.1705], ["Si", 0.3333, 0.0, 0.1705], ["Si", 0.1667, 0.1667, 0.1705], ["Si", 0.3333, 0.5, 0.1705], ["Si", 0.5, 0.8333, 0.1705], ["Si", 0.5, 0.3333, 0.1705], ["Si", 0.6667, 0.6667, 0.1705], ["Si", 0.8333, 0.0, 0.1705], ["Si", 0.6667, 0.1667, 0.1705], ["Si", 0.8333, 0.5, 0.1705], ["Si", 0.0, 0.8333, 0.1705], ["Si", 0.0, 0.3333, 0.1705], ["C", 1.0, 0.5, 0.1845], ["C", 0.1667, 0.8333, 0.1845], ["C", 0.0, 0.0, 0.1845], ["C", 0.1667, 0.3333, 0.1845], ["C", 0.3333, 0.6667, 0.1845], ["C", 0.3333, 0.1667, 0.1845], ["C", 0.5, 0.5, 0.1845], ["C", 0.6667, 0.8333, 0.1845], ["C", 0.5, 1.0, 0.1845], ["C", 0.6667, 0.3333, 0.1845], ["C", 0.8333, 0.6667, 0.1845], ["C", 0.8333, 0.1667, 0.1845], ["Si", 1.0, 0.5, 0.2273], ["Si", 0.1667, 0.8333, 0.2273], ["Si", 0.0, 0.0, 0.2273], ["Si", 0.1667, 0.3333, 0.2273], ["Si", 0.3333, 0.6667, 0.2273], ["Si", 0.3333, 0.1667, 0.2273], ["Si", 0.5, 0.5, 0.2273], ["Si", 0.6667, 0.8333, 0.2273], ["Si", 0.5, 1.0, 0.2273], ["Si", 0.6667, 0.3333, 0.2273], ["Si", 0.8333, 0.6667, 0.2273], ["Si", 0.8333, 0.1667, 0.2273], ["C", 0.1667, 0.6667, 0.2415], ["C", 0.3333, 0.0, 0.2415], ["C", 0.1667, 0.1667, 0.2415], ["C", 0.3333, 0.5, 0.2415], ["C", 0.5, 0.8333, 0.2415], ["C", 0.5, 0.3333, 0.2415], ["C", 0.6667, 0.6667, 0.2415], ["C", 0.8333, 0.0, 0.2415], ["C", 0.6667, 0.1667, 0.2415], ["C", 0.8333, 0.5, 0.2415], ["C", 0.0, 0.8333, 0.2415], ["C", 0.0, 0.3333, 0.2415], ["H", 0.1667, 0.6667, 0.2656], ["H", 0.3333, 0.0, 0.2656], ["H", 0.1667, 0.1667, 0.2656], ["H", 0.3333, 0.5, 0.2656], ["H", 0.5, 0.8333, 0.2656], ["H", 0.5, 0.3333, 0.2656], ["H", 0.6667, 0.6667, 0.2656], ["H", 0.8333, 0.0, 0.2656], ["H", 0.6667, 0.1667, 0.2656], ["H", 0.8333, 0.5, 0.2656], ["H", 0.0, 0.8333, 0.2656], ["H", 0.0, 0.3333, 0.2656], ["Be", 0.533, 0.6948, 0.7662], ["Be", 0.4572, 0.9328, 0.7355], ["O", 0.875, 0.8551, 0.8656], ["O", 0.3727, 0.2681, 0.7376], ["Be", 0.1428, 0.7288, 0.896], ["Be", 0.0066, 0.8353, 0.6669], ["O", 0.8849, 0.3847, 0.7266], ["O", 0.5455, 0.8958, 0.7135], ["O", 0.2019, 0.699, 0.8144], ["Be", 0.7462, 0.8181, 0.8447], ["O", 0.6637, 0.4915, 0.825], ["Be", 0.0961, 0.3373, 0.8391], ["O", 0.8349, 0.4947, 0.7782], ["O", 0.1786, 0.5516, 0.7045], ["O", 0.4926, 0.0719, 0.756], ["O", 0.4961, 0.0255, 0.6539], ["Be", 0.6686, 0.1606, 0.9491], ["Be", 0.4706, 0.132, 0.8289], ["Be", 0.3654, 0.774, 0.8961], ["O", 0.1463, 0.4415, 0.8087], ["Ca", 0.4567, 0.7885, 0.8327], ["O", 0.3475, 0.177, 0.6557], ["O", 0.7737, 0.9224, 0.818], ["Be", 0.0554, 0.7239, 0.8215], ["Be", 0.2984, 0.2504, 0.8188], ["O", 0.6993, 0.8518, 0.6541], ["Be", 0.7647, 0.067, 0.8257], ["Be", 0.1743, 0.6634, 0.9503], ["Ca", 0.1976, 0.1991, 0.6919], ["Ca", 0.9344, 0.3019, 0.7825], ["Ca", 0.0199, 0.0063, 0.8268], ["O", 0.8378, 0.6952, 0.6545], ["O", 0.5203, 0.0266, 0.963], ["Be", 0.0636, 0.0462, 0.7639], ["Be", 0.4876, 0.1714, 0.6679], ["Be", 0.334, 0.2821, 0.8659], ["Ca", 0.1689, 0.1976, 0.9292], ["O", 0.3111, 0.1521, 0.9615], ["O", 0.4689, 0.1226, 0.7014], ["Ca", 0.4474, 0.6523, 0.6918], ["Ca", 0.7004, 0.1469, 0.693], ["Be", 0.5363, 0.3444, 0.8131], ["Be", 0.2525, 0.4793, 0.9454], ["Be", 0.2069, 0.6516, 0.7331], ["Be", 0.5971, 0.1237, 0.7836], ["O", 0.9485, 0.5515, 0.8313], ["Ca", 0.2796, 0.4273, 0.7634], ["O", 0.305, 0.6355, 0.9635], ["O", 0.6, 0.6901, 0.8495], ["Be", 0.5908, 0.6681, 0.9458], ["O", 0.1921, 0.2542, 0.8424], ["O", 0.015, 0.5068, 0.6554], ["Be", 0.4958, 0.1996, 0.7313], ["Be", 0.228, 0.6014, 0.7903], ["O", 0.8602, 0.7037, 0.962], ["O", 0.8386, 0.1421, 0.6546], ["O", 0.3664, 0.654, 0.8749], ["Be", 0.7039, 0.7025, 0.7368], ["Be", 0.9599, 0.1064, 0.7318], ["O", 0.2073, 0.6601, 0.9152], ["O", 0.096, 0.4745, 0.8626], ["O", 0.5097, 0.5271, 0.9629], ["Be", 0.7861, 0.4184, 0.7472], ["O", 0.3108, 0.6685, 0.6552], ["O", 0.9896, 0.9898, 0.6569], ["O", 0.9216, 0.218, 0.8333], ["O", 0.8513, 0.7086, 0.7432], ["O", 0.1016, 0.8561, 0.8463], ["Be", 0.844, 0.0064, 0.6697], ["Be", 0.0526, 0.4179, 0.7262], ["O", 0.1678, 0.8188, 0.961], ["O", 0.5854, 0.2293, 0.8049], ["O", 0.8208, 0.3519, 0.8745], ["O", 0.0265, 0.7868, 0.6985], ["Be", 0.77, 0.9646, 0.7816], ["O", 0.6414, 0.1605, 0.9123], ["O", 0.5876, 0.6855, 0.9117], ["Be", 0.1056, 0.5436, 0.8304], ["O", 0.1405, 0.5408, 0.7585], ["O", 0.0135, 0.778, 0.7919], ["O", 0.6556, 0.316, 0.6577], ["O", 0.6879, 0.7413, 0.7033], ["O", 0.1438, 0.8481, 0.6502], ["Ca", 0.8384, 0.5239, 0.933], ["O", 0.0215, 0.5279, 0.9621], ["Be", 0.3347, 0.2183, 0.7704], ["O", 0.9822, 0.6485, 0.8869], ["O", 0.9771, 0.9906, 0.9626], ["Be", 0.99, 0.7998, 0.8765], ["Be", 0.6253, 0.0419, 0.8901], ["Be", 0.8207, 0.2289, 0.8578], ["Be", 0.2627, 0.9073, 0.8527], ["Be", 0.8163, 0.9889, 0.9503], ["O", 0.0753, 0.2806, 0.7303], ["Ca", 0.2979, 0.8755, 0.6854], ["O", 0.6438, 0.4097, 0.9044], ["O", 0.4064, 0.2266, 0.839], ["Ca", 0.2572, 0.9003, 0.7824], ["O", 0.4022, 0.6668, 0.7843], ["O", 0.5305, 0.5657, 0.7457], ["O", 0.6961, 0.3159, 0.9628], ["Be", 0.8045, 0.4995, 0.8133], ["Be", 0.9031, 0.6642, 0.7713], ["O", 0.0091, 0.884, 0.9119], ["O", 0.5409, 0.5594, 0.6566], ["O", 0.7082, 0.0773, 0.7908], ["Ca", 0.376, 0.0411, 0.9268], ["O", 0.6831, 0.0725, 0.8567], ["Be", 0.4913, 0.6166, 0.8816], ["Be", 0.9758, 0.8397, 0.7243], ["Ca", 0.8671, 0.5375, 0.688], ["O", 0.8071, 0.1301, 0.9625], ["O", 0.8019, 0.9663, 0.9146], ["O", 0.0547, 0.0101, 0.7302], ["Be", 0.2176, 0.5291, 0.8905], ["Be", 0.1609, 0.5166, 0.6688], ["Be", 0.5887, 0.5404, 0.8481], ["O", 0.2834, 0.8661, 0.8843], ["O", 0.1776, 0.3703, 0.6579], ["Be", 0.4914, 0.3683, 0.8984], ["O", 0.1976, 0.0966, 0.7854], ["O", 0.2924, 0.8155, 0.7365], ["O", 0.6809, 0.8312, 0.7569], ["O", 0.5262, 0.8915, 0.9027], ["Be", 0.8846, 0.9034, 0.899], ["O", 0.634, 0.3693, 0.7348], ["O", 0.3856, 0.9703, 0.8286], ["Be", 0.6967, 0.708, 0.6684], ["Be", 0.9845, 0.8522, 0.947], ["Be", 0.951, 0.5054, 0.8669], ["O", 0.2325, 0.4278, 0.9129], ["Be", 0.6906, 0.3042, 0.8956], ["O", 0.6739, 0.8291, 0.9628], ["Be", 0.5237, 0.4176, 0.7414], ["Be", 0.6351, 0.8471, 0.9123], ["O", 0.463, 0.4533, 0.8712], ["O", 0.4056, 0.347, 0.7928], ["Be", 0.6895, 0.8883, 0.719], ["O", 0.8331, 0.0308, 0.7069], ["O", 0.3459, 0.2187, 0.8973], ["O", 0.9362, 0.0724, 0.7705], ["O", 0.1769, 0.3435, 0.9656]]}, "structure_after_r2scan": {"lattice_angstrom": [[9.228, 5.328, 0.0], [-9.228, 5.328, 0.0], [0.0, 0.0, 44.317]], "sites_fractional": [["Si", 0.0008, 0.5018, 0.6186], ["Si", 0.1638, 0.8377, 0.6151], ["Si", 0.9984, 0.0004, 0.6186], ["Si", 0.1685, 0.3406, 0.6205], ["Si", 0.3299, 0.6695, 0.6185], ["Si", 0.334, 0.1703, 0.6187], ["Si", 0.506, 0.5105, 0.6199], ["Si", 0.6709, 0.8388, 0.6172], ["Si", 0.4993, 0.0044, 0.6176], ["Si", 0.6639, 0.3306, 0.6206], ["Si", 0.8326, 0.671, 0.6167], ["Si", 0.8345, 0.165, 0.6186], ["C", 0.1653, 0.6692, 0.6035], ["C", 0.3334, 0.0042, 0.6031], ["C", 0.166, 0.1703, 0.6064], ["C", 0.3354, 0.504, 0.6053], ["C", 0.5, 0.8357, 0.6054], ["C", 0.5016, 0.3387, 0.6057], ["C", 0.6679, 0.6711, 0.6031], ["C", 0.8357, 0.0024, 0.6031], ["C", 0.669, 0.1691, 0.6045], ["C", 0.8316, 0.5004, 0.6061], ["C", 0.9969, 0.8362, 0.6025], ["C", 0.0004, 0.3349, 0.6049], ["Si", 0.1664, 0.6665, 0.5613], ["Si", 0.3336, 0.0011, 0.5611], ["Si", 0.1663, 0.1674, 0.5623], ["Si", 0.3337, 0.5003, 0.5622], ["Si", 0.4998, 0.8334, 0.5619], ["Si", 0.5005, 0.3345, 0.5624], ["Si", 0.6667, 0.6672, 0.5611], ["Si", 0.834, 0.0003, 0.5611], ["Si", 0.6673, 0.1674, 0.5619], ["Si", 0.8326, 0.4993, 0.5621], ["Si", 0.9988, 0.834, 0.5607], ["Si", 0.0002, 0.3333, 0.562], ["C", 0.1667, 0.5, 0.5475], ["C", 0.3333, 0.8333, 0.5475], ["C", 0.1667, 1.0, 0.5475], ["C", 0.3333, 0.3333, 0.5475], ["C", 0.5, 0.6667, 0.5475], ["C", 0.5, 0.1667, 0.5475], ["C", 0.6667, 0.5, 0.5475], ["C", 0.8333, 0.8333, 0.5475], ["C", 0.6667, 1.0, 0.5475], ["C", 0.8333, 0.3333, 0.5475], ["C", 0.0, 0.6667, 0.5475], ["C", 0.0, 0.1667, 0.5475], ["Si", 0.1667, 0.5, 0.5047], ["Si", 0.3333, 0.8333, 0.5047], ["Si", 0.1667, 1.0, 0.5047], ["Si", 0.3333, 0.3333, 0.5047], ["Si", 0.5, 0.6667, 0.5047], ["Si", 0.5, 0.1667, 0.5047], ["Si", 0.6667, 0.5, 0.5047], ["Si", 0.8333, 0.8333, 0.5047], ["Si", 0.6667, 1.0, 0.5047], ["Si", 0.8333, 0.3333, 0.5047], ["Si", 0.0, 0.6667, 0.5047], ["Si", 0.0, 0.1667, 0.5047], ["C", 0.1667, 0.6667, 0.4905], ["C", 0.3333, 0.0, 0.4905], ["C", 0.1667, 0.1667, 0.4905], ["C", 0.3333, 0.5, 0.4905], ["C", 0.5, 0.8333, 0.4905], ["C", 0.5, 0.3333, 0.4905], ["C", 0.6667, 0.6667, 0.4905], ["C", 0.8333, 0.0, 0.4905], ["C", 0.6667, 0.1667, 0.4905], ["C", 0.8333, 0.5, 0.4905], ["C", 0.0, 0.8333, 0.4905], ["C", 0.0, 0.3333, 0.4905], ["Si", 0.1667, 0.6667, 0.4479], ["Si", 0.3333, 0.0, 0.4479], ["Si", 0.1667, 0.1667, 0.4479], ["Si", 0.3333, 0.5, 0.4479], ["Si", 0.5, 0.8333, 0.4479], ["Si", 0.5, 0.3333, 0.4479], ["Si", 0.6667, 0.6667, 0.4479], ["Si", 0.8333, 0.0, 0.4479], ["Si", 0.6667, 0.1667, 0.4479], ["Si", 0.8333, 0.5, 0.4479], ["Si", 0.0, 0.8333, 0.4479], ["Si", 0.0, 0.3333, 0.4479], ["C", 1.0, 0.5, 0.4338], ["C", 0.1667, 0.8333, 0.4338], ["C", 0.0, 0.0, 0.4338], ["C", 0.1667, 0.3333, 0.4338], ["C", 0.3333, 0.6667, 0.4338], ["C", 0.3333, 0.1667, 0.4338], ["C", 0.5, 0.5, 0.4338], ["C", 0.6667, 0.8333, 0.4338], ["C", 0.5, 1.0, 0.4338], ["C", 0.6667, 0.3333, 0.4338], ["C", 0.8333, 0.6667, 0.4338], ["C", 0.8333, 0.1667, 0.4338], ["Si", 1.0, 0.5, 0.3911], ["Si", 0.1667, 0.8333, 0.3911], ["Si", 0.0, 0.0, 0.3911], ["Si", 0.1667, 0.3333, 0.3911], ["Si", 0.3333, 0.6667, 0.3911], ["Si", 0.3333, 0.1667, 0.3911], ["Si", 0.5, 0.5, 0.3911], ["Si", 0.6667, 0.8333, 0.3911], ["Si", 0.5, 1.0, 0.3911], ["Si", 0.6667, 0.3333, 0.3911], ["Si", 0.8333, 0.6667, 0.3911], ["Si", 0.8333, 0.1667, 0.3911], ["C", 0.1667, 0.6667, 0.3769], ["C", 0.3333, 0.0, 0.3769], ["C", 0.1667, 0.1667, 0.3769], ["C", 0.3333, 0.5, 0.3769], ["C", 0.5, 0.8333, 0.3769], ["C", 0.5, 0.3333, 0.3769], ["C", 0.6667, 0.6667, 0.3769], ["C", 0.8333, 0.0, 0.3769], ["C", 0.6667, 0.1667, 0.3769], ["C", 0.8333, 0.5, 0.3769], ["C", 0.0, 0.8333, 0.3769], ["C", 0.0, 0.3333, 0.3769], ["H", 0.1667, 0.6667, 0.3527], ["H", 0.3333, 0.0, 0.3527], ["H", 0.1667, 0.1667, 0.3527], ["H", 0.3333, 0.5, 0.3527], ["H", 0.5, 0.8333, 0.3527], ["H", 0.5, 0.3333, 0.3527], ["H", 0.6667, 0.6667, 0.3527], ["H", 0.8333, 0.0, 0.3527], ["H", 0.6667, 0.1667, 0.3527], ["H", 0.8333, 0.5, 0.3527], ["H", 0.0, 0.8333, 0.3527], ["H", 0.0, 0.3333, 0.3527], ["Si", 0.0014, 0.4998, 0.9993], ["Si", 0.1715, 0.8291, 0.9988], ["Si", 0.9967, 0.9973, 0.0007], ["Si", 0.1662, 0.3311, 0.002], ["Si", 0.3292, 0.6565, 0.0008], ["Si", 0.3284, 0.1604, 0.9984], ["Si", 0.5005, 0.4974, 0.9997], ["Si", 0.663, 0.8269, 0.0006], ["Si", 0.5007, 0.9997, 0.0001], ["Si", 0.6688, 0.3261, 0.9992], ["Si", 0.8364, 0.6699, 0.9997], ["Si", 0.8282, 0.159, 0.9999], ["C", 0.1669, 0.6634, 0.0149], ["C", 0.3329, 0.997, 0.0137], ["C", 0.1636, 0.1625, 0.0143], ["C", 0.3347, 0.496, 0.0155], ["C", 0.4969, 0.8285, 0.0131], ["C", 0.4998, 0.3287, 0.0121], ["C", 0.6678, 0.6642, 0.0143], ["C", 0.8302, 0.9948, 0.0145], ["C", 0.6668, 0.1627, 0.0154], ["C", 0.8329, 0.4996, 0.0127], ["C", 0.0044, 0.8337, 0.0133], ["C", 0.9958, 0.3295, 0.0134], ["Si", 0.1667, 0.6663, 0.0569], ["Si", 0.3331, 0.9994, 0.0563], ["Si", 0.1661, 0.1655, 0.0568], ["Si", 0.3339, 0.4995, 0.0573], ["Si", 0.4991, 0.8324, 0.0564], ["Si", 0.4998, 0.3322, 0.0558], ["Si", 0.6669, 0.6661, 0.0568], ["Si", 0.8327, 0.9992, 0.057], ["Si", 0.6667, 0.1662, 0.0571], ["Si", 0.833, 0.5, 0.0561], ["Si", 0.0014, 0.8336, 0.0565], ["Si", 0.9985, 0.3326, 0.0564], ["C", 0.1667, 0.5, 0.0709], ["C", 0.3333, 0.8333, 0.0709], ["C", 0.1667, 1.0, 0.0709], ["C", 0.3333, 0.3333, 0.0709], ["C", 0.5, 0.6667, 0.0709], ["C", 0.5, 0.1667, 0.0709], ["C", 0.6667, 0.5, 0.0709], ["C", 0.8333, 0.8333, 0.0709], ["C", 0.6667, 1.0, 0.0709], ["C", 0.8333, 0.3333, 0.0709], ["C", 0.0, 0.6667, 0.0709], ["C", 0.0, 0.1667, 0.0709], ["Si", 0.1667, 0.5, 0.1136], ["Si", 0.3333, 0.8333, 0.1136], ["Si", 0.1667, 1.0, 0.1136], ["Si", 0.3333, 0.3333, 0.1136], ["Si", 0.5, 0.6667, 0.1136], ["Si", 0.5, 0.1667, 0.1136], ["Si", 0.6667, 0.5, 0.1136], ["Si", 0.8333, 0.8333, 0.1136], ["Si", 0.6667, 1.0, 0.1136], ["Si", 0.8333, 0.3333, 0.1136], ["Si", 0.0, 0.6667, 0.1136], ["Si", 0.0, 0.1667, 0.1136], ["C", 0.1667, 0.6667, 0.1279], ["C", 0.3333, 0.0, 0.1279], ["C", 0.1667, 0.1667, 0.1279], ["C", 0.3333, 0.5, 0.1279], ["C", 0.5, 0.8333, 0.1279], ["C", 0.5, 0.3333, 0.1279], ["C", 0.6667, 0.6667, 0.1279], ["C", 0.8333, 0.0, 0.1279], ["C", 0.6667, 0.1667, 0.1279], ["C", 0.8333, 0.5, 0.1279], ["C", 0.0, 0.8333, 0.1279], ["C", 0.0, 0.3333, 0.1279], ["Si", 0.1667, 0.6667, 0.1705], ["Si", 0.3333, 0.0, 0.1705], ["Si", 0.1667, 0.1667, 0.1705], ["Si", 0.3333, 0.5, 0.1705], ["Si", 0.5, 0.8333, 0.1705], ["Si", 0.5, 0.3333, 0.1705], ["Si", 0.6667, 0.6667, 0.1705], ["Si", 0.8333, 0.0, 0.1705], ["Si", 0.6667, 0.1667, 0.1705], ["Si", 0.8333, 0.5, 0.1705], ["Si", 0.0, 0.8333, 0.1705], ["Si", 0.0, 0.3333, 0.1705], ["C", 1.0, 0.5, 0.1845], ["C", 0.1667, 0.8333, 0.1845], ["C", 0.0, 0.0, 0.1845], ["C", 0.1667, 0.3333, 0.1845], ["C", 0.3333, 0.6667, 0.1845], ["C", 0.3333, 0.1667, 0.1845], ["C", 0.5, 0.5, 0.1845], ["C", 0.6667, 0.8333, 0.1845], ["C", 0.5, 1.0, 0.1845], ["C", 0.6667, 0.3333, 0.1845], ["C", 0.8333, 0.6667, 0.1845], ["C", 0.8333, 0.1667, 0.1845], ["Si", 1.0, 0.5, 0.2273], ["Si", 0.1667, 0.8333, 0.2273], ["Si", 0.0, 0.0, 0.2273], ["Si", 0.1667, 0.3333, 0.2273], ["Si", 0.3333, 0.6667, 0.2273], ["Si", 0.3333, 0.1667, 0.2273], ["Si", 0.5, 0.5, 0.2273], ["Si", 0.6667, 0.8333, 0.2273], ["Si", 0.5, 1.0, 0.2273], ["Si", 0.6667, 0.3333, 0.2273], ["Si", 0.8333, 0.6667, 0.2273], ["Si", 0.8333, 0.1667, 0.2273], ["C", 0.1667, 0.6667, 0.2415], ["C", 0.3333, 0.0, 0.2415], ["C", 0.1667, 0.1667, 0.2415], ["C", 0.3333, 0.5, 0.2415], ["C", 0.5, 0.8333, 0.2415], ["C", 0.5, 0.3333, 0.2415], ["C", 0.6667, 0.6667, 0.2415], ["C", 0.8333, 0.0, 0.2415], ["C", 0.6667, 0.1667, 0.2415], ["C", 0.8333, 0.5, 0.2415], ["C", 0.0, 0.8333, 0.2415], ["C", 0.0, 0.3333, 0.2415], ["H", 0.1667, 0.6667, 0.2656], ["H", 0.3333, 0.0, 0.2656], ["H", 0.1667, 0.1667, 0.2656], ["H", 0.3333, 0.5, 0.2656], ["H", 0.5, 0.8333, 0.2656], ["H", 0.5, 0.3333, 0.2656], ["H", 0.6667, 0.6667, 0.2656], ["H", 0.8333, 0.0, 0.2656], ["H", 0.6667, 0.1667, 0.2656], ["H", 0.8333, 0.5, 0.2656], ["H", 0.0, 0.8333, 0.2656], ["H", 0.0, 0.3333, 0.2656], ["Be", 0.5213, 0.6735, 0.7663], ["Be", 0.4451, 0.9109, 0.7361], ["O", 0.8637, 0.8362, 0.8655], ["O", 0.3635, 0.2478, 0.7397], ["Be", 0.1329, 0.7135, 0.8971], ["Be", 0.0006, 0.8181, 0.6673], ["O", 0.874, 0.3641, 0.7269], ["O", 0.5334, 0.8769, 0.7134], ["O", 0.189, 0.6772, 0.8142], ["Be", 0.7358, 0.7993, 0.8444], ["O", 0.6518, 0.4703, 0.8258], ["Be", 0.0858, 0.3195, 0.8403], ["O", 0.8216, 0.4726, 0.7787], ["O", 0.1709, 0.5308, 0.7049], ["O", 0.4818, 0.0506, 0.7561], ["O", 0.4917, 0.0188, 0.6541], ["Be", 0.662, 0.1522, 0.9497], ["Be", 0.4561, 0.1112, 0.8296], ["Be", 0.3561, 0.7604, 0.8965], ["O", 0.1337, 0.4196, 0.8092], ["Ca", 0.444, 0.7678, 0.8321], ["O", 0.3427, 0.1717, 0.6558], ["O", 0.7646, 0.9044, 0.8179], ["Be", 0.0418, 0.7021, 0.8219], ["Be", 0.2951, 0.2464, 0.8225], ["O", 0.6958, 0.8452, 0.6544], ["Be", 0.7547, 0.0481, 0.8262], ["Be", 0.1737, 0.6564, 0.9511], ["Ca", 0.1769, 0.1745, 0.6894], ["Ca", 0.9254, 0.2809, 0.7822], ["Ca", 0.012, 0.9869, 0.8264], ["O", 0.8347, 0.6888, 0.6546], ["O", 0.5165, 0.0203, 0.9638], ["Be", 0.0503, 0.0216, 0.7632], ["Be", 0.479, 0.1617, 0.6682], ["Be", 0.3257, 0.2656, 0.8686], ["Ca", 0.1657, 0.1899, 0.9308], ["O", 0.3062, 0.1439, 0.9623], ["O", 0.4572, 0.1079, 0.7015], ["Ca", 0.4382, 0.633, 0.6915], ["Ca", 0.6865, 0.1282, 0.6925], ["Be", 0.5245, 0.3237, 0.8139], ["Be", 0.252, 0.4734, 0.9458], ["Be", 0.1944, 0.63, 0.7331], ["Be", 0.5842, 0.1028, 0.7839], ["O", 0.9365, 0.5306, 0.8319], ["Ca", 0.2688, 0.4058, 0.7626], ["O", 0.304, 0.6285, 0.9638], ["O", 0.5893, 0.6718, 0.8494], ["Be", 0.5876, 0.6587, 0.9463], ["O", 0.182, 0.2378, 0.845], ["O", 0.0112, 0.5008, 0.6557], ["Be", 0.4822, 0.1793, 0.7319], ["Be", 0.2147, 0.578, 0.7903], ["O", 0.8527, 0.6952, 0.9621], ["O", 0.8339, 0.1363, 0.655], ["O", 0.3588, 0.6415, 0.8749], ["Be", 0.692, 0.683, 0.7367], ["Be", 0.9478, 0.0855, 0.7315], ["O", 0.2001, 0.6449, 0.9155], ["O", 0.0878, 0.4572, 0.8632], ["O", 0.5067, 0.5182, 0.9633], ["Be", 0.7751, 0.3982, 0.7472], ["O", 0.3063, 0.6609, 0.6557], ["O", 0.9854, 0.9855, 0.6572], ["O", 0.9114, 0.1984, 0.8342], ["O", 0.8377, 0.6864, 0.7432], ["O", 0.0888, 0.8347, 0.8466], ["Be", 0.8375, 0.9976, 0.6694], ["Be", 0.0407, 0.3956, 0.7258], ["O", 0.1787, 0.8124, 0.9614], ["O", 0.5681, 0.2067, 0.8052], ["O", 0.8134, 0.333, 0.8753], ["O", 0.0157, 0.7642, 0.6987], ["Be", 0.759, 0.9445, 0.7816], ["O", 0.6303, 0.1465, 0.9126], ["O", 0.5812, 0.6738, 0.912], ["Be", 0.0936, 0.5231, 0.8307], ["O", 0.1276, 0.5183, 0.7586], ["O", 0.9968, 0.7545, 0.7926], ["O", 0.6499, 0.3098, 0.6581], ["O", 0.6794, 0.7266, 0.7034], ["O", 0.1428, 0.8453, 0.651], ["Ca", 0.8338, 0.5115, 0.9343], ["O", 0.0191, 0.5226, 0.9626], ["Be", 0.3207, 0.1953, 0.7722], ["O", 0.9729, 0.6313, 0.8876], ["O", 0.9698, 0.9849, 0.9624], ["Be", 0.9774, 0.7806, 0.877], ["Be", 0.6138, 0.026, 0.891], ["Be", 0.8105, 0.2083, 0.8588], ["Be", 0.25, 0.8878, 0.8533], ["Be", 0.8099, 0.9835, 0.9501], ["O", 0.0642, 0.2594, 0.7304], ["Ca", 0.2957, 0.8597, 0.6851], ["O", 0.6405, 0.3993, 0.9043], ["O", 0.397, 0.2096, 0.8409], ["Ca", 0.2416, 0.8772, 0.7822], ["O", 0.3891, 0.6432, 0.7842], ["O", 0.5202, 0.5454, 0.7457], ["O", 0.6914, 0.3088, 0.9631], ["Be", 0.7927, 0.4791, 0.8138], ["Be", 0.8881, 0.6416, 0.7716], ["O", 0.9953, 0.868, 0.9119], ["O", 0.538, 0.5525, 0.6564], ["O", 0.6979, 0.0593, 0.7912], ["Ca", 0.3645, 0.0228, 0.9292], ["O", 0.6722, 0.0528, 0.8573], ["Be", 0.4821, 0.602, 0.8823], ["Be", 0.962, 0.8167, 0.724], ["Ca", 0.8512, 0.5163, 0.6872], ["O", 0.802, 0.124, 0.9626], ["O", 0.7933, 0.9557, 0.9143], ["O", 0.0383, 0.9867, 0.7294], ["Be", 0.2112, 0.516, 0.891], ["Be", 0.1542, 0.5046, 0.6688], ["Be", 0.5798, 0.5229, 0.8489], ["O", 0.272, 0.8514, 0.8851], ["O", 0.1739, 0.3623, 0.6579], ["Be", 0.4863, 0.3556, 0.8998], ["O", 0.182, 0.0663, 0.7843], ["O", 0.2808, 0.7938, 0.7368], ["O", 0.6681, 0.811, 0.7572], ["O", 0.5152, 0.8766, 0.9042], ["Be", 0.8739, 0.8908, 0.8984], ["O", 0.6235, 0.3493, 0.7348], ["O", 0.3714, 0.9494, 0.8289], ["Be", 0.6918, 0.7001, 0.668], ["Be", 0.961, 0.8434, 0.9466], ["Be", 0.9414, 0.4873, 0.8677], ["O", 0.2338, 0.4195, 0.9133], ["Be", 0.6825, 0.2898, 0.8959], ["O", 0.6693, 0.8217, 0.9626], ["Be", 0.5134, 0.3971, 0.7414], ["Be", 0.6262, 0.8347, 0.9137], ["O", 0.4549, 0.4378, 0.8723], ["O", 0.3882, 0.3254, 0.7946], ["Be", 0.6785, 0.871, 0.7186], ["O", 0.8206, 0.0149, 0.707], ["O", 0.3409, 0.2056, 0.8994], ["O", 0.9248, 0.0519, 0.7703], ["O", 0.1731, 0.338, 0.9658]]}, "definitions": "The barrier for holes is the channel's valence edge less the insulator's, and that for electrons is the insulator's conduction edge less the channel's. By our own rule, the glass's valence edge passes over one filled level for every 20 anions, which in oxides usually puts it 0.2 to 0.7 eV under the highest, and with nitrogen can put it further. Its conduction edge passes over up to as many empty levels that are spread over fewer than ten atoms.", "run_times": ["r²SCAN and HSE06 on the channel's crystal (8 atoms): 8 s on 16 vCPUs (Intel Xeon).", "melt, quench and vibrations of the glass with PET-MAD, 6 runs (140 atoms): 3,259 to 3,613 s each on 4 vCPUs (AMD EPYC).", "r²SCAN relaxation of the glass in the DFT code, 6 runs (140 atoms): 120 to 426 s each on 16 vCPUs (AMD EPYC, Intel Xeon).", "levels of the glass in the DFT code, once with HSE06 and twice with dielectric-dependent PBE0, 6 runs (140 atoms): 151 to 317 s each on 16 vCPUs (AMD EPYC, Intel Xeon).", "melt and quench of the insulator on the channel with PET-MAD, 10 runs (310 atoms): 1,096 to 2,112 s each on 16 vCPUs (AMD EPYC, Intel Xeon).", "r²SCAN relaxation of the stack in the DFT code, 10 runs (406 atoms): 136 to 424 s each on 16 vCPUs (AMD EPYC, Intel Xeon)."]}